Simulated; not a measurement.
{"formula": "TiTaPt6", "space_group": "P4/mmm", "property": "magnetic ground state among collinear orders", "method": {"name": "r²SCAN", "program": "dft", "known_error": "On metals with no moment on V to Ni or in an f shell in our tests, it told rightly whether a magnet has a net moment or is an antiferromagnet in 4 of 7, gave moments to 7 of 18 that have no magnetic order, and made weak magnets' moments several times too large. Its competing phases and elements may have used any of our builds. Put on one zero, their energies agreed within 0.13 meV per atom in nine of ten, but about one magnetic run in fifty ended in another state."}, "notes": ["The moments are spins alone, and a site's is that within a sphere whose radius is about 0.4 of its atom's shortest bond.", "The values with spin–orbit coupling rest on a further run, with no atom moved and the spins started along c. All the others leave it out.", "r²SCAN can give a metal moments that are too large, or that the real one lacks, and can choose the wrong order."], "caution": "Some of these results are doubtful; see the notes after them.", "structure": {"cell": {"a": 3.951, "c": 7.884}, "sites": [["Ti", "1a", 0, 0, 0], ["Ta", "1b", 0, 0, 0.5], ["Pt", "1c", 0.5, 0.5, 0], ["Pt", "1d", 0.5, 0.5, 0.5], ["Pt", "4i", 0, 0.5, 0.2507]], "relaxed_in": "r²SCAN", "starting_structure": "a calculated one from the Alexandria database"}, "values": {"magnetic_order": "antiferromagnetic", "kind_of_order_is_decided_in_this_method": true, "net_moment_μB_per_formula_unit": 0.0, "site_moments_μB": {"Ti": [0.51, -0.51], "Ta": [0.13, -0.13]}, "with_spin_orbit": {"sizes_of_spin_moments_μB": {"Ti": 0.48}}, "without_it_on_the_same_k_points": {"sizes_of_spin_moments_μB": {"Ti": 0.52}}, "list_of_orders": [{"order": "the ground state's order (spins opposed in all of the Ti–Ti pairs at 3.95 Å and none at 7.88 Å)", "energy_meV_per_magnetic_atom": -6.7}, {"order": "parallel spins", "energy_meV_per_magnetic_atom": 0}, {"order": "spins opposed in all of the Ti–Ti pairs at 3.95 Å and all at 7.88 Å", "energy_meV_per_magnetic_atom": 3.0}, {"order": "spins opposed in half of the Ti–Ti pairs at 3.95 Å and none at 7.88 Å (0.4 μB on Ti)", "energy_meV_per_magnetic_atom": 3.1}]}, "ground_state": {"method": "r²SCAN", "program": "dft", "energy_above_hull_meV_per_atom": 82}, "notes_on_the_results": {"notes": ["By their coarse meshes of k-points, the list's energies can be several meV off.", "Spins are opposed in all of the Ti–Ti pairs at 3.95 Å and in none at 5.59 Å. The spins form alternating (110) layers, 2.8 Å apart.", "This is the lowest state found from seven collinear starts. The list's distances and energies, per Ti, are from rougher runs with fewer k-points, on the structure relaxed from parallel spins. With the full k-points, and relaxed only where that promised a gain, this state lies 8.0 meV per Ti below parallel spins. Relaxing this order promised next to no gain, so its structure is the one to which the parallel start relaxed. The list leaves out further states, from +4.5 up."]}}